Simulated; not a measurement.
{"formula": "TlSe", "space_group": "I4/mcm", "property": "sound speeds, the Debye temperature, and rough estimates of the thermal conductivity", "method": {"name": "Christoffel's equation for sound, starting from the crystal as relaxed in BLYP", "program": "dft", "in_general": "The elastic constants, from strained cells in the ground state's own method, give the speeds and the Debye temperature. Cahill's model gives the conductivity of a glass, and Slack's formula a rough one for the crystal, with no scattering calculated and the anharmonicity guessed from Poisson's ratio. In our test on 51 measured crystals, with r²SCAN's elastic constants, Slack's was typically off by a factor of 2.6, either way. The ground state's own program gives the stresses. Our own scripts fit the elastic constants to them, and apply the published formulas."}, "caution": "Some of these results are doubtful; see the notes after them.", "values": {"longitudinal_sound_speed_of_a_polycrystal_in_km/s": null, "shear_sound_speed_of_a_polycrystal_in_km/s": null, "Debye_mean_of_the_sound_speeds_in_km/s": null, "highest_sound_speed_in_any_direction_in_km/s": null, "lowest_sound_speed_in_any_direction_in_km/s": null, "acoustic_impedance_of_a_polycrystal_in_MRayl": null, "Debye_temperature_from_the_elastic_constants_in_K": null, "least_lattice_thermal_conductivity_at_300_K_by_Cahill's_model_in_W/(m_K)": null, "lattice_thermal_conductivity_at_300_K_by_Slack's_formula_in_W/(m_K)": null}, "structure": {"cell": {"a": 8.626, "c": 7.383}, "sites": [["Tl", "4a", 0, 0, 0.25], ["Tl", "4b", 0, 0.5, 0.25], ["Se", "8h", 0.1706, 0.6706, 0]], "relaxed_in": "BLYP", "starting_structure": "a measured one from the Crystallography Open Database"}, "notes_on_the_results": {"notes": ["Sound, from the elastic constants by the DFT code's BLYP: there are no speeds to give.", "Stiffness: a strain of about 1% moves atoms by up to 0.44 Å, too far for the stresses to be taken as linear in it, so there are no reliable elastic constants. The crystal is very soft along that motion, or unstable. Atoms of the site Tl1 move furthest, one of them roughly along b, under the strain ε₂ = +1%, ε₅ = −1.5% (x along a and y in the plane of a and b).", "A linear fit to the stresses all the same gives, in GPa, C₁₁ = 9.3, C₁₂ = 1.4, C₁₃ = 6.3, C₃₃ = 48.0, C₄₄ = −7.1, C₆₆ = 6.0 (atoms relaxed under strains of about 1%, x along a and y in the plane of a and b). By those the crystal would be mechanically unstable. These numbers may be far off, and don't count as results."]}, "run_times": {"this_calculation": ["BLYP relaxation in a fixed cell for the elastic constants, 3 runs (8 atoms, 192 k-points): from 27 s (4 steps) to 95 s (14 steps) on 16 vCPUs (AMD EPYC), summing to 3.5 min.", "BLYP relaxation in a fixed cell for the elastic constants (8 atoms, 192 k-points, 4 steps): 35 s on 4 vCPUs (AMD EPYC).", "Together these used 58 vCPU-minutes."]}}